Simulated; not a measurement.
{"formula": "TaNbRh2Sn2", "space_group": "Pm", "property": "band gap under pressure", "method": {"name": "r²SCAN, from cells of slightly less and more volume with the shape and atoms relaxed, at 0 K", "program": "dft", "known_error": "In our tests of r²SCAN on nine mostly stiff crystals without moments, the gap's dE/d ln V was on average 1.0 eV from the measured one and its dE/dP 7 meV per GPa, though a soft crystal's error per GPa can be many times that."}, "notes": ["The slopes leave out spin–orbit coupling, which can change them.", "The remaining notes are on the crystal's structure and ground state.", "In an intermetallic compound, boride, carbide or silicide of a transition metal, the gap in r²SCAN can be too wide as well as too narrow."], "caution": "Some of these results are doubtful; see the notes after them.", "structure": {"cell": {"a": 8.712, "b": 4.356, "c": 13.07, "beta": 109.47}, "sites": [["Ta", "1a", 0, 0, 0], ["Ta", "1a", 0.2499, 0, 0.4999], ["Ta", "1a", 0.5001, 0, 0.0001], ["Ta", "1b", 0.125, 0.5, 0.7499], ["Nb", "1a", 0.7501, 0, 0.5002], ["Nb", "1b", 0.375, 0.5, 0.2501], ["Nb", "1b", 0.6252, 0.5, 0.7502], ["Nb", "1b", 0.8751, 0.5, 0.25], ["Rh", "1a", 0.1876, 0, 0.875], ["Rh", "1a", 0.4368, 0, 0.3755], ["Rh", "1a", 0.6879, 0, 0.8758], ["Rh", "1a", 0.9386, 0, 0.3754], ["Rh", "1b", 0.0622, 0.5, 0.1242], ["Rh", "1b", 0.3115, 0.5, 0.6248], ["Rh", "1b", 0.562, 0.5, 0.1242], ["Rh", "1b", 0.8138, 0.5, 0.6256], ["Sn", "1a", 0.1249, 0, 0.2497], ["Sn", "1a", 0.3751, 0, 0.75], ["Sn", "1a", 0.625, 0, 0.25], ["Sn", "1a", 0.8752, 0, 0.7504], ["Sn", "1b", 0.2499, 0.5, 0.9997], ["Sn", "1b", 0.5002, 0.5, 0.5004], ["Sn", "1b", 0.75, 0.5, 1.0001], ["Sn", "1b", 1.0001, 0.5, 0.5001]], "relaxed_in": "r²SCAN", "starting_structure": "a calculated one from the Open Quantum Materials Database"}, "values": {"gap_slope_with_pressure_meV_per_GPa": 1.6, "gap_slope_with_log_volume_eV": -0.28, "least_direct_gap_slope_with_log_volume_eV": -0.28, "hydrostatic_bulk_modulus_GPa": 175}, "ground_state": {"method": "r²SCAN", "program": "dft", "energy_above_hull_meV_per_atom": 0, "band_gap_eV": 1.05, "band_gap_with_spin_orbit_eV": 1.05, "magnetic_order": "none"}, "notes_on_the_results": {"notes": ["With 2% less and more volume (steps of 0.02 in ln V), and the shape and atoms relaxed, the pressure changes by +3.66 and −3.34 GPa, which is a bulk modulus of 175 GPa. Each 1% of volume changes a by 0.33%, b by 0.33% and c by 0.34%, and the angles too.", "The r²SCAN gap changes by +5 meV when squeezed and by −6 meV when stretched, so dE/d ln V is −0.28 eV and dE/dP is 1.6 meV per GPa.", "The gap stays direct, so the least direct gap has nearly the same slope.", "A slope of under 1 eV in the volume is within the method's error, so even its sign is unsure."]}, "run_times": {"this_property": ["r²SCAN relaxation in a fixed cell, 7 runs (24 atoms, 100 k-points): from 36 s (3 steps) to 3.4 min (4 steps) on 16 vCPUs, summing to 11 min.", "r²SCAN single point with band energies, 3 runs (24 atoms, 18 k-points, bands at 30 k-points): 13 to 40 s each on 16 vCPUs, summing to 85 s.", "Together these used 3.2 vCPU-hours."]}}